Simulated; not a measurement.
{"formula": "Ta4GeC2S", "space_group": "P-6m2", "property": "Bader charges", "method": {"name": "r²SCAN, with Bader's analysis of the density", "program": "our DFT code", "known_error": "In our tests on over 100 crystals, our DFT code's and VASP's mean charges of an element differed by 0.01 e in the median, and by about 0.3 e at most, in perchlorates, where our DFT code's match a calculation with all the electrons."}, "notes": ["Sites are numbered by element in the order of the structure's list, and are given only where an element's atoms differ by 0.05 e or more.", "A Bader charge is not an oxidation state: in a salt it's usually smaller, and in an alloy it also counts how the atoms share the space.", "Our own script averages the atoms' charges, and gives any maximum of the density on a bond between two like atoms of a non-metal or metalloid to those atoms.", "Electrons between the atoms, as in an electride, count as an atom's unless the density has a maximum there.", "The values leave out spin–orbit coupling."], "values": {"mean_charges_e": {"Ta": 1.59, "Ge": -1.02, "C": -2.01, "S": -1.33}, "charges_of_unlike_sites_e": {"Ta1": 1.68, "Ta2": 1.51}, "mean_basin_volumes_Å3": {"Ta": 12.5, "Ge": 19.6, "C": 11.5, "S": 18.5}}, "structure": {"cell": {"a": 3.294, "c": 11.817}, "sites": [["Ta", "2g", 0, 0, 0.3494], ["Ta", "2h", "1/3", "2/3", 0.162], ["Ge", "1a", 0, 0, 0], ["C", "2i", "2/3", "1/3", 0.2564], ["S", "1d", "1/3", "2/3", 0.5]], "relaxed_in": "r²SCAN", "starting_structure": "a calculated one from the Open Quantum Materials Database"}, "ground_state": {"method": "r²SCAN", "program": "our DFT code", "energy_above_hull_meV_per_atom": 71, "magnetic_order": "none"}, "run_times": {"this_property": ["Our DFT code, r²SCAN single point with Bader charges (8 atoms, 1,125 k-points): 29 s on 4 vCPUs (AMD EPYC)."]}}